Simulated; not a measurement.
{"formula": "RaAu2O4", "space_group": "I4_1/a", "property": "relaxed structure and formation energy", "method": {"name": "r²SCAN", "program": "our DFT code", "known_error": "On oxides and halides in our tests, it missed measured formation enthalpies by 0.07 eV per atom and volumes by 1% on average."}, "notes": ["A learned potential took the relaxation's first steps, and DFT finished it. No distortion of lower symmetry was looked for, except any that an order of spins or orbitals brings, so the crystal may be unstable against one.", "The values with spin–orbit coupling rest on a further run, with no atom moved. All the others leave it out. In our tests on six compounds, our DFT code and VASP differed by 0.01 eV per atom on average in the coupling's effect on the formation energy.", "The hull is built from a list of measured and predicted phases of these elements, in the same method. Most of those were relaxed by a learned potential and then loosely by DFT, which in a few left the potential's cell as it was.", "In our tests the cohesive energies of 22 transition metals missed by 0.4 eV per atom on average, and a compound carries its elements' errors in proportion.", "The formation energy is relative to bcc Ra, fcc Au and O₂ molecules.", "Our list of phases has no other structure of this formula, so none was compared.", "Nearly all the compounds of Ra from which the hull is built are copies of like elements' compounds, so a missing competing phase is likelier than usual.", "Radium has no stable isotope, so this crystal is radioactive.", "In our tests on compounds of Rh, Ir, Pd, Pt or Au with oxygen or a halogen, the gap in r²SCAN was typically 30 to 50% narrower than HSE06's, which may itself be too wide."], "structure": {"origin_choice": 2, "cell": {"a": 6.613, "c": 10.279}, "sites": [["Ra", "4a", 0, 0.25, 0.125], ["Au", "8d", 0, 0, 0.5], ["O", "16f", 0.1495, 0.008, 0.3304]], "relaxed_in": "r²SCAN", "before_relaxation": {"source": "a guess, made by putting other elements into another crystal's structure, with its cell estimated from like compounds, by learned potentials and a fit to DFT's volumes", "space_group": "I4_1/a", "origin_choice": 2, "cell": {"a": 6.528, "c": 10.373}, "sites": [["Ra", "4a", 0, 0.25, 0.125], ["Au", "8d", 0, 0, 0.5], ["O", "16f", 0.1496, 0.015, 0.3293]]}}, "values": {"formation_energy_eV_per_atom": -1.164, "energy_above_hull_meV_per_atom": 0, "cohesive_energy_eV_per_atom": 3.97, "band_gap_eV": 1.79, "gap_is_direct": false, "least_direct_gap_eV": 1.86, "density_g_per_cm3": 10.11, "volume_Å3_per_atom": 16.05, "magnetic_order": "none", "formation_energy_with_spin_orbit_eV_per_atom": -1.191, "band_gap_with_spin_orbit_eV": 1.76, "least_direct_gap_with_spin_orbit_eV": 1.79, "dimensions_of_bonding": 3, "is_polar": false, "nearest_neighbours_Å": {"Au–O": 2.01, "Ra–O": 2.83}, "neighbours": {"Ra": "8 O (4 at 2.83 and 4 at 2.85 Å)", "Au": "4 O at 2.01 Å [AuO₄ square, angles 86 to 94°]", "O": "2 Au at 2.01 Å (120° apart) and 2 Ra at 2.83 and 2.85 Å"}, "shortest_distances_of_other_pairs_Å": {"Au–Au": 3.31, "Ra–Au": 3.91}, "lowest_mixture_of_other_formulas": [{"formula": "Au2O3", "space_group": "Fdd2", "share_of_atoms": 0.476, "formation_energy_eV_per_atom": -0.144, "structure_is_from": "the Materials Project"}, {"formula": "RaAuO2", "space_group": "C2/m", "share_of_atoms": 0.381, "formation_energy_eV_per_atom": -1.53, "structure_is_by_analogy": true}, {"formula": "RaO2", "space_group": "I4/mmm", "share_of_atoms": 0.143, "formation_energy_eV_per_atom": -1.966, "structure_is_by_analogy": true}], "energy_above_that_mixture_meV_per_atom": -232}, "notes_on_the_results": {"notes": ["Through its 8 O, Ra shares edges with 4 Ra and 4 Au, and corners with 8 Au. Through its 4 O, Au shares edges with 2 Ra, and corners with 4 Ra and 4 Au (Au–O–Au 120°).", "The relaxed crystal is itself among the listed phases, one built by analogy with a form of BaAu₂O₄.", "No moments survive from a start with parallel spins.", "The band gap is indirect, from Γ to a point near k = (0, 0, 0.53). The least direct gap lies at Γ. Here k is in the reciprocal axes of the conventional cell."]}, "run_times": {"relaxation_and_ground_state": ["The learned potential PET-MAD, first guess at the structure, which DFT may not use (14 atoms): 11 s on 4 vCPUs (Intel Xeon).", "Our DFT code, r²SCAN single point, 3 runs (14 atoms): from 9 s (3×3×3 k-mesh) to 43 s (4×4×4 k-mesh, spin-polarised) on 4 vCPUs (Intel Xeon), summing to 81 s.", "Our DFT code, r²SCAN relaxation (14 atoms, 4×4×4 k-mesh, 7 steps): 82 s on 4 vCPUs (Intel Xeon).", "Our DFT code, r²SCAN single point with band energies (14 atoms, 4×4×4 k-mesh, bands at 63 k-points): 6 s on 16 vCPUs (Intel Xeon).", "Our DFT code, r²SCAN single point with band energies, 2 runs (14 atoms, 4×4×4 k-mesh): 16 s (bands at 6 k-points) and 24 s (bands at 29 k-points) on 4 vCPUs (Intel Xeon).", "Our DFT code, r²SCAN+SOC single point with band energies (14 atoms, 3×3×3 k-mesh, bands at 10 k-points): 35 s on 16 vCPUs (Intel Xeon).", "Together these used 25 vCPU-minutes."]}}